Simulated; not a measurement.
{"property": "core-level binding energies and their shifts (XPS)", "surface": "hydroxylated monoclinic HfO₂(-111), with 2.3 terminal OH and 2.3 bridging OH per nm²", "species": "Si2Cl6 (hexachlorodisilane), adsorbed whole. 3 of its Cl are each bonded to 1 Hf of the surface; 1 of its Si is bonded to 2 O of the surface.", "structure_from": "r²SCAN+rVV10 in our DFT code relaxed it, after a search with a learned potential. It's the lowest structure found in which the adsorbate stays whole, but the search also met a lower product of a reaction. In that functional it lies at -1.97 eV from the clean slab and the free adsorbate.", "series": ["Core levels after adsorption of Si2Cl6 on hydroxylated crystalline oxides, changing the oxide", "Core levels after adsorption of Si2Cl6 on hydroxylated HfO₂, changing its form and face", "Core levels after adsorption of Si2Cl6 on the metals, nitrides and oxides that meet in selective deposition, changing the surface", "Core levels after adsorption of Si2Cl6 on monoclinic HfO₂(-111), changing how the surface is ended"], "slab": "The slab was cut from the bulk crystal, with 3 trilayers, of which the lowest is held. Water was split on it, at places that were sought with the learned potential PET-MAD and ranked in r²SCAN+rVV10. Its back has the same ending, which is held too. Here its cell has 12 H, 78 O, 36 Hf, 2 Si and 6 Cl in all, on 1.31 nm², which makes 0.76 of the added species per nm². A terminal OH can lean over to bridge two Hf at almost no change of energy, so an adsorbate can move it. On the like face of ZrO₂ every OH is bridging.", "definition": "A binding energy is the energy that takes one electron out of that atom's core shell, with the other electrons relaxed and the nuclei held, as in the main line of an X-ray photoelectron spectrum (XPS). It counts from the clean face's vacuum level, with the substrate's own lines held where they are on the clean face, as spectra are aligned in practice. A measured spectrum counts from the sample's Fermi level, and so lies several eV lower, so it's the distances between the lines here, the substrate's included, that compare with one. A shift is this line less the other, so that a positive one is a higher binding energy. Its initial-state part is the change in the depth of the shell's Kohn–Sham level without a hole, and its final-state part is the rest, which is negative where the hole is better screened. Satellites, multiplets and vibrations are left out.", "method": "Plane-wave PAW DFT in VASP 6.6.1, in r²SCAN, HSE06 and PBEsol, all on that one structure, with a cutoff of 450 eV, real-space projectors, Gaussian smearing of 0.05 eV, the Γ point, and the Coulomb kernel cut off across the vacuum. The PAW files are H, O, Hf_sv_GW, Si_GW and Cl_GW. Each energy is the difference of two self-consistent total energies, with and without the hole (ΔSCF). The hole is spherical and has no spin, and the rest of the core is frozen. The runs have no spin. The electron leaves the slab. Our own classical correction turns the thin slab, with a hole in every cell, into a thick solid with one hole. It treats the hole as a charge in a layered dielectric (after Komsa and Pasquarello, Phys. Rev. Lett. 110, 095505, 2013), whose permittivity is the slab's own answer to a field in r²SCAN. With a hole the bands' fillings are held, with few or no empty bands, so VASP's warnings of too few bands and of their order are expected. The energy is minimised until a step gains under 3 meV, or for at most 16 steps (twice, if those still gain over 30), in PBEsol from the ground state's orbitals, and then in each other functional from the last one's. That aims at the state which grows out of the ground state, though where the hole pulls an empty level down, electrons can drift into it. Charges are Bader's, from critic2, and count the hole's own. They're only a rough guide to a shift, since a hole makes its atom's basin swell, and the border between two atoms of one element moves easily. So a species' gain of Bader electrons overstates what the hole draws from the slab, most of all where its atom is bonded to the surface. A bond here is a distance within about 0.4 Å of the sum of two covalent radii.", "scale": "The calculation gives only differences, so each functional is made to match one measured line of each element, which no shift depends on: Si 2p3/2 at 107.1 eV in SiH4 gas (our estimate from the 107.3 eV that Ozaki et al., 2016 give for Si 2p, which we take for the doublet's centre); Cl 2p3/2 at 207.39 eV in HCl gas (as given by Beach, 1985); Hf 4f7/2 at 14.2 eV from the Fermi level in hafnium (as given by the X-Ray Data Booklet), with HSE06 made to match r²SCAN on HfCl4 gas instead; O 1s at 539.9 eV in H2O gas (as given by Ozaki et al., 2016). ", "known_errors": "Our lab check was on OH, water and small molecules on oxides, half of them on TiO₂. r²SCAN missed 14 measured shifts between two lines of one element in one sample by 0.30 eV on average, or 11% of their mean size (HSE06 by 0.31 eV and PBEsol by 0.29 eV), and by 1.1 at most, and had the right sign in 14 of the 14 of 0.2 eV or more. It missed 4 distances between lines of unlike elements by 0.34 eV on average, or 0.16% (HSE06 by 0.26 eV and PBEsol by 0.53 eV), and by 0.5 at most. That met our own marks. It had no case like this one, with such a species on this sort of substrate, so these values' errors may be larger. A transition metal's own line in a compound is less sure: r²SCAN missed 6 measured shifts of Ti, Cr, Fe and Co between gases by 0.45 eV on average, or 18% (HSE06 by 0.30 eV). The scale of Hf is set in a metallic crystal, and carries over to other materials less well. On such scales r²SCAN's binding energies of gases were off from measurements by -0.1 to +0.1 eV for Sn, -1.2 to -0.3 eV for Ti, -1.1 to -0.3 eV for Cr, +0.3 to +0.4 eV for Fe and +0.2 to +0.9 eV for Co (at most 0.3%), and no other element was tested. A distance between such a line and another element's has that error too, and shifts between like compounds should be surer. On the molecules by which we chose the PAW files, r²SCAN's shifts differed on average from those of all-electron PySCF, whose whole core relaxes, by 0.18 eV for Si (7%; 6 molecules; 0.11 eV in the final-state part alone), 0.09 eV for Cl (3%; 7 molecules; 0.03 eV in the final-state part alone), 0.04 eV for Hf (2%; 3 molecules; 0.25 eV in the final-state part alone) and 0.03 eV for O (2%; 8 molecules; 0.05 eV in the final-state part alone). In tests on a few insulators and semiconductors, a line moved by 0.03 eV on average and 0.16 at most with the holes twice as far apart, at the same coverage (21 holes, in PBEsol); by 0.03 eV on average and 0.10 at most with a thicker slab (9 holes, in PBEsol); by 0.01 eV on average and 0.08 at most with a finer k-mesh (15 holes, in PBEsol); by 0.03 eV on average and 0.13 at most with a cutoff of 600 eV and exact projectors (9 holes, in r²SCAN). Between our thin slabs of one compound, the distance of the substrate's own lines from each other varies by up to about 0.4 eV (0.7 in SrTiO₃). No shift of a surface species from a free molecule was checked against measurements, and such a one also has the error of the face's vacuum level. The lines are for this coverage, and include the field of the species in the other cells. In three PBEsol tests outside metals, a quarter of the coverage moved a line by 0.14 to 0.37 eV, or 14 to 27% of the species' change to the vacuum level. A line also depends on its structure: bonds 0.02 Å shorter moved one molecule's Hf 4f by 0.22 eV.", "doubts_on_the_structure": ["It counts as whole, but has 1 Si–Cl bond stretched by over 18%, and so has gone part of the way to a reaction."], "substrate": {"about": "Its own lines are of a hole on one atom near the clean slab's middle, which is only 5 Å under its outermost atoms, moved by their initial-state shifts to the mean of that element's atoms there.", "binding_energy_eV": {"Hf 4f7/2": {"r²SCAN": 21.33, "HSE06": 21.31, "PBEsol": 20.97}, "O 1s": {"r²SCAN": 535.2, "HSE06": 535.2, "PBEsol": 535.35}}, "standard_deviation_of_those_atoms'_levels_in_r²SCAN_eV": {"Hf": 0.05, "O": 0.21}, "electronic_permittivity_in_the_slab's_middle_in_r²SCAN": 4.5, "change_of_the_vacuum_level_from_the_clean_face's_in_r²SCAN_eV": 0.75}, "lines": [{"line": "Si 2p3/2", "atom": "Si1", "which_is": "Si in Si2Cl6, bonded to 3 Cl and Si, and to 2 O of the surface", "atoms_like_it_with_itself": 1, "bond_lengths_ang": {"Cl": [2.22, 2.33, 2.5], "Si": [2.36], "surface O": [1.72, 1.74]}, "height_over_the_clean_face's_outermost_heavy_atom_ang": 0.6, "binding_energy_eV": {"r²SCAN": 107.27, "HSE06": 107.44, "PBEsol": 107.08}, "shifts": [{"from": "free Si2Cl6's Si bonded to 3 Cl and Si", "eV": {"r²SCAN": -1.92, "HSE06": -1.86, "PBEsol": -1.97}, "initial-state_part_in_r²SCAN_eV": -0.71, "final-state_part_in_r²SCAN_eV": -1.21}], "in_r²SCAN": {"bader_charge_without_and_with_the_hole_e": [2.48, 1.68], "species'_gain_of_bader_electrons_with_the_hole": 0.4, "correction_for_the_hole's_images_already_included_eV": 2.76}}, {"line": "Cl 2p3/2", "atom": "Cl2", "which_is": "Cl in Si2Cl6, bonded to Si, and to Hf of the surface", "atoms_like_it_with_itself": 3, "bond_lengths_ang": {"Si": [2.33], "surface Hf": [2.71]}, "height_over_the_clean_face's_outermost_heavy_atom_ang": 1.1, "binding_energy_eV": {"r²SCAN": 203.58, "HSE06": 203.59, "PBEsol": 203.59}, "shifts": [{"from": "free Si2Cl6's Cl bonded to Si", "eV": {"r²SCAN": -2.88, "HSE06": -2.87, "PBEsol": -2.83}, "initial-state_part_in_r²SCAN_eV": -1.36, "final-state_part_in_r²SCAN_eV": -1.52}], "in_r²SCAN": {"bader_charge_without_and_with_the_hole_e": [-0.7, 0.0], "species'_gain_of_bader_electrons_with_the_hole": 0.2, "range_of_the_like_atoms'_initial-state_shifts_from_this_one_eV": [-0.06, 0.28], "correction_for_the_hole's_images_already_included_eV": 2.74}}, {"line": "Si 2p3/2", "atom": "Si3", "which_is": "Si in Si2Cl6, bonded to 3 Cl and Si", "atoms_like_it_with_itself": 1, "bond_lengths_ang": {"Cl": [2.04, 2.04, 2.08], "Si": [2.36]}, "height_over_the_clean_face's_outermost_heavy_atom_ang": 2.9, "binding_energy_eV": {"r²SCAN": 107.11, "HSE06": 107.24, "PBEsol": 106.98}, "shifts": [{"from": "free Si2Cl6's Si bonded to 3 Cl and Si", "eV": {"r²SCAN": -2.08, "HSE06": -2.06, "PBEsol": -2.07}, "initial-state_part_in_r²SCAN_eV": -1.1, "final-state_part_in_r²SCAN_eV": -0.98}], "in_r²SCAN": {"bader_charge_without_and_with_the_hole_e": [1.98, 1.38], "species'_gain_of_bader_electrons_with_the_hole": 0.17, "correction_for_the_hole's_images_already_included_eV": 3.0}}, {"line": "Cl 2p3/2", "atom": "Cl4", "which_is": "Cl in Si2Cl6, bonded to Si", "atoms_like_it_with_itself": 3, "bond_lengths_ang": {"Si": [2.04]}, "height_over_the_clean_face's_outermost_heavy_atom_ang": 3.7, "binding_energy_eV": {"r²SCAN": 204.52, "HSE06": 204.54, "PBEsol": 204.49}, "shifts": [{"from": "free Si2Cl6's Cl bonded to Si", "eV": {"r²SCAN": -1.94, "HSE06": -1.93, "PBEsol": -1.93}, "initial-state_part_in_r²SCAN_eV": -1.07, "final-state_part_in_r²SCAN_eV": -0.87}], "in_r²SCAN": {"bader_charge_without_and_with_the_hole_e": [-0.73, 0.02], "species'_gain_of_bader_electrons_with_the_hole": 0.15, "range_of_the_like_atoms'_initial-state_shifts_from_this_one_eV": [-0.01, 0.19], "correction_for_the_hole's_images_already_included_eV": 3.08}}, {"line": "Hf 4f7/2", "atom": "Hf5", "which_is": "surface Hf bonded to 7 O, and to Cl of the species", "atoms_like_it_with_itself": 1, "bond_lengths_ang": {"O": "2.00 to 2.33", "species Cl": [2.61]}, "height_over_the_clean_face's_outermost_heavy_atom_ang": -2.0, "binding_energy_eV": {"r²SCAN": 21.58, "HSE06": 21.56, "PBEsol": 21.17}, "shifts": [{"from": "the substrate's own line", "eV": {"r²SCAN": 0.25, "HSE06": 0.26, "PBEsol": 0.2}, "initial-state_part_in_r²SCAN_eV": 0.27, "final-state_part_in_r²SCAN_eV": -0.02}], "in_r²SCAN": {"bader_charge_without_and_with_the_hole_e": [2.63, 2.75], "correction_for_the_hole's_images_already_included_eV": 2.47}}, {"line": "O 1s", "atom": "O6", "which_is": "surface O bonded to 3 Hf, and to Si of the species", "atoms_like_it_with_itself": 1, "bond_lengths_ang": {"Hf": [2.22, 2.3, 2.43], "species Si": [1.74]}, "height_over_the_clean_face's_outermost_heavy_atom_ang": -1.0, "binding_energy_eV": {"r²SCAN": 536.04, "HSE06": 536.06, "PBEsol": 536.09}, "shifts": [{"from": "the substrate's own line", "eV": {"r²SCAN": 0.83, "HSE06": 0.86, "PBEsol": 0.75}, "initial-state_part_in_r²SCAN_eV": 0.5, "final-state_part_in_r²SCAN_eV": 0.33}], "in_r²SCAN": {"bader_charge_without_and_with_the_hole_e": [-1.49, -0.9], "correction_for_the_hole's_images_already_included_eV": 2.55}}, {"line": "Hf 4f7/2", "atom": "Hf7", "which_is": "surface Hf bonded to 6 O, and to Cl of the species", "atoms_like_it_with_itself": 2, "bond_lengths_ang": {"O": [2.01, 2.08, 2.16, 2.16, 2.17, 2.22], "species Cl": [2.71]}, "height_over_the_clean_face's_outermost_heavy_atom_ang": -1.5, "binding_energy_eV": {"r²SCAN": 21.56, "HSE06": 21.56, "PBEsol": 21.17}, "shifts": [{"from": "the substrate's own line", "eV": {"r²SCAN": 0.23, "HSE06": 0.25, "PBEsol": 0.2}, "initial-state_part_in_r²SCAN_eV": 0.17, "final-state_part_in_r²SCAN_eV": 0.06}], "in_r²SCAN": {"bader_charge_without_and_with_the_hole_e": [2.66, 2.79], "range_of_the_like_atoms'_initial-state_shifts_from_this_one_eV": [0.0, 0.19], "correction_for_the_hole's_images_already_included_eV": 2.47}}, {"line": "O 1s", "atom": "O8", "which_is": "surface O bonded to H and Hf, and to Si of the species", "atoms_like_it_with_itself": 1, "bond_lengths_ang": {"H": [0.97], "Hf": [2.33], "species Si": [1.72]}, "hydrogen_bonds": ["donated to O, 1.99 Å from the H"], "height_over_the_clean_face's_outermost_heavy_atom_ang": -0.1, "binding_energy_eV": {"r²SCAN": 536.85, "HSE06": 536.85, "PBEsol": 536.84}, "shifts": [{"from": "the substrate's own line", "eV": {"r²SCAN": 1.65, "HSE06": 1.65, "PBEsol": 1.49}, "initial-state_part_in_r²SCAN_eV": 0.64, "final-state_part_in_r²SCAN_eV": 1.01}], "in_r²SCAN": {"bader_charge_without_and_with_the_hole_e": [-1.49, -0.93], "correction_for_the_hole's_images_already_included_eV": 2.65}}], "agreement_of_the_functionals": {"shifts_whose_sign_they_agree_on": 8, "shifts_whose_sign_they_disagree_on": 0, "their_mean_span": "0.07 eV, or 5% of the shifts' mean size"}, "clean_face's_top_atoms'_binding_energies_in_r²SCAN_eV": ["O bonded to H and Hf, 0.0 Å deep: 535.96", "Hf bonded to 7 O, 1.9 Å deep: 21.28", "Hf bonded to 7 O, 2.2 Å deep: 21.59", "O bonded to H and 2 Hf, 0.6 Å deep: 536.22", "O bonded to 3 Hf, 1.3 Å deep: 534.75", "O bonded to 3 Hf, 1.2 Å deep: 535.15", "Hf bonded to 6 O, 1.9 Å deep: 21.52", "O bonded to 4 Hf, 2.8 Å deep: 535.51", "O bonded to 3 Hf, 2.0 Å deep: 534.75", "O bonded to 3 Hf, 1.7 Å deep: 535.11", "O bonded to 3 Hf, 3.2 Å deep: 535.19"], "structure": {"about": "In Å, with z along the outward normal. The atoms with lines are numbered, and the rest of the species and the slab's nearest atoms follow.", "cell_ang": [[11.87, 0.0, 0.0], [-4.945, 11.033, 0.0], [0.0, 0.0, 25.0]], "atoms": ["Si1 0.00 0.00 0.00", "Cl2 1.33 1.84 0.52", "Si3 -0.67 -0.10 2.26", "Cl4 -1.49 1.59 3.05", "Hf5 -1.60 0.49 -2.58", "O6 0.49 0.21 -1.65", "Hf7 1.51 2.11 -2.17", "O8 -1.29 -0.88 -0.72", "Cl 0.84 -0.67 3.51", "Cl -2.14 -1.57 2.35", "Cl 1.41 -1.70 0.23", "Cl -1.64 1.86 -0.35", "H -2.01 -1.33 -0.25", "O -3.50 -0.06 -2.33", "O 2.74 3.64 -2.60", "O 2.38 1.04 -3.72", "O -1.03 -1.45 -3.25", "O -0.26 2.02 -3.39", "O 3.32 1.25 -1.36", "O 0.41 3.95 -1.84", "O -2.73 2.33 -2.88", "O -1.92 0.44 -4.80", "Hf 0.97 -2.03 -2.45", "O -3.24 -2.59 -1.20", "H 3.79 1.89 -0.79", "O 2.97 -1.40 -2.44", "O -0.30 -3.58 -1.82", "Hf -1.40 3.88 -2.87", "O -2.46 4.87 -1.29", "Hf -4.68 1.74 -2.58", "H -3.54 -3.35 -0.69", "Hf 1.62 5.44 -2.58", "O -1.14 7.15 -0.66", "Hf 4.18 0.19 -2.90", "Hf -0.76 -1.39 -5.35", "Hf -2.05 -3.48 -2.88"]}, "run_times": ["the ground state of a slab in VASP, in PBEsol and then r²SCAN and then HSE06, with its answer to a field (134 atoms): 3,699 s on 16 vCPUs (AMD EPYC).", "a core hole of a slab in VASP, in PBEsol and then r²SCAN and then HSE06, 8 runs (134 atoms): 2,415 to 3,343 s each on 16 vCPUs (AMD EPYC, Intel Xeon)."]}